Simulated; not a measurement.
{"formula": "Mn2HfTe4", "space_group": "C2/m", "property": "orbital make-up of the electronic states", "method": {"name": "r²SCAN+rVV10, with Löwdin's projections of the states", "program": "our DFT code", "known_error": "In our tests on 61 crystals, our DFT code and VASP agreed within 0.05 eV on a centre and 1 point on a share nine times in ten, but another choice of orbitals often changes a share by 10 to 60% of itself, and typically moves a centre by 0.1 eV, or by 0.3 for an early metal's d and 0.7 for a metal's p."}, "notes": ["Our DFT code projects the states on free atoms' orbitals, made orthogonal by Löwdin's method, and our own script averages over energy, so counts and shares are approximate.", "A shell's centre is the mean energy of the middle 80% of its filled states, over all its element's atoms, and its marks are the means around their 10% and 90% points. Its count includes its share of the bonds, so a formally empty shell has one too.", "Energies are from the valence-band top, and states are counted down to −12 eV, or −17 for Hf 5d, Te 5s and Te 5p. A shell may have gaps between its marks, so its centre is a mean and needn't be a level. Weight in a distant band can pull a mark far out, and the centre too.", "The shares of the highest filled and the lowest empty state are means over any states that are degenerate with them. Those within 0.3 eV can differ, since a flatter band nearby can outweigh that state.", "The rest of the states lies in shells that aren't named, such as most elements' outer s, or in no orbital, as between the atoms. Most metals' empty p shells aren't projected on, so their neighbours' counts and shares take in part of that weight.", "These states are calculated without spin–orbit coupling, which would split Hf 5d and Te 5p, and could mix or swap the make-up of the band edges.", "The remaining notes are on the crystal's structure and ground state.", "r²SCAN+rVV10 can choose the wrong magnetic order, or give one to a crystal that really has none."], "caution": "The crystal's structure or ground state is in some doubt; see the notes after the results.", "structure": {"cell": {"a": 14.622, "b": 4.045, "c": 7.173, "beta": 117.59}, "sites": [["Mn", "4i", 0.2598, 0, 0.3059], ["Hf", "2a", 0, 0, 0], ["Te", "4i", 0.1124, 0, 0.4475], ["Te", "4i", 0.3654, 0, 0.0301]], "relaxed_in": "r²SCAN+rVV10", "starting_structure": "a calculated one from the Alexandria database"}, "values": {"filled_shells": {"Mn 3d": {"electrons_per_atom": 5.4, "centre_eV": -3.39, "lower_mark_eV": -4.4, "upper_mark_eV": -1.5}, "Hf 5d": {"electrons_per_atom": 2.9, "centre_eV": null, "lower_mark_eV": null, "upper_mark_eV": -0.9}, "Te 5s": {"electrons_per_atom": 1.8, "centre_eV": -11.34, "lower_mark_eV": -12.1, "upper_mark_eV": -8.7}, "Te 5p": {"electrons_per_atom": 4.6, "centre_eV": -2.95, "lower_mark_eV": -5.0, "upper_mark_eV": -0.9}}, "shares_within_0.3_eV_of_the_valence_band_top_percent": {"Te 5p": 67, "Mn 3d": 19, "Hf 5d": 10, "Te 5s": 1, "the rest": 3}, "shares_within_0.3_eV_of_the_conduction_band_bottom_percent": {"Hf 5d": 58, "Te 5p": 21, "Mn 3d": 11, "Te 5s": 2, "the rest": 8}, "shares_of_the_highest_filled_state_percent": {"Te 5p": 79, "Hf 5d": 9, "Mn 3d": 8, "Te 5s": 1, "the rest": 3}, "shares_of_the_lowest_empty_state_percent": {"Hf 5d": 52, "Te 5p": 23, "Mn 3d": 18, "Te 5s": 1, "the rest": 6}}, "ground_state": {"method": "r²SCAN+rVV10", "program": "our DFT code", "energy_above_hull_meV_per_atom": 57, "magnetic_order": "antiferromagnetic"}, "notes_on_the_results": {"notes": ["Part of Hf 5d lies far down, among the s bands, which pull its lower mark down to −8.8 eV, and can pull its centre too, which comes out at −3.19 eV, so neither is given as a value.", "The remaining notes are on the crystal's structure and ground state.", "Calculated moments can open a gap as narrow as this crystal's in one that is really a metal, as r²SCAN's do in TaSe₂, though a real gap may also be wider."]}, "run_times": {"this_property": ["Our DFT code, r²SCAN+rVV10 single point with density of states (7 atoms, 320 k-points, 1,764-point k-mesh for the density of states, spin-polarised): 2.1 min on 16 vCPUs (AMD EPYC)."]}}